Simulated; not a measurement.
{"formula": "Sr6N3Br2Cl", "space_group": "P-3m1", "property": "spin–orbit splittings at the band edges", "method": {"name": "r²SCAN with spin–orbit coupling", "program": "dft", "known_error": "In our tests on 11 semiconductors with no atom heavier than tellurium, r²SCAN's split-off energies were typically 5% under the measured ones (in Carrier and Wei, arXiv:cond-mat/0403409), while its gaps are usually too narrow, and its spin splittings have had only one test against measurement (Sakano et al., arXiv:1205.3005)."}, "notes": ["The bands, and so the gap, were made self-consistent with spin–orbit coupling, with no atom moved.", "The crystal has an inversion, which with time reversal keeps every level twofold, so no band's spins are split.", "The remaining notes are on the crystal's structure and ground state.", "The gap in r²SCAN is typically 20 to 30% too narrow, by our tests."], "structure": {"cell": {"a": 3.918, "c": 21.691}, "sites": [["Sr", "2c", 0, 0, 0.2771], ["Sr", "2d", "1/3", "2/3", 0.0615], ["Sr", "2d", "1/3", "2/3", 0.5999], ["N", "1a", 0, 0, 0], ["N", "2d", "1/3", "2/3", 0.3386], ["Br", "2d", "1/3", "2/3", 0.8307], ["Cl", "1b", 0, 0, 0.5]], "relaxed_in": "r²SCAN", "starting_structure": "a guess, made by putting other elements into another crystal's structure, and relaxing or resizing it with learned potentials"}, "values": {"r²SCAN_gap_without_the_coupling_eV": 2.26, "r²SCAN_gap_with_the_coupling_eV": 2.24, "valence_top_at": "M", "conduction_bottom_at": "M", "valence_spin_splitting_meV": 0, "valence_spin_splitting_coefficient_α_eV_Å": 0, "conduction_spin_splitting_meV": 0, "conduction_spin_splitting_coefficient_α_eV_Å": 0}, "ground_state": {"method": "r²SCAN", "program": "dft", "energy_above_hull_meV_per_atom": 0, "magnetic_order": "none"}, "notes_on_the_results": {"notes": ["Without the coupling, neither edge is a threefold level that lies clear of the other bands, so no split-off energy is given."]}, "run_times": {"this_property": ["r²SCAN+SOC single point with band energies (12 atoms, 36 k-points, with a search for the band edges over many further k-points): 34 s on 16 vCPUs (Intel Xeon)."]}}